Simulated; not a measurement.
{"formula": "TiO(IO3)2", "space_group": "Cmc2_1", "property": "orbital make-up of the electronic states", "method": {"name": "r²SCAN+rVV10, with Löwdin's projections of the states", "program": "our DFT code", "known_error": "In our tests on 61 crystals, our DFT code and VASP agreed within 0.05 eV on a centre and 1 point on a share nine times in ten, but another choice of orbitals often changes a share by 10 to 60% of itself, and typically moves a centre by 0.1 eV, or by 0.3 for an early metal's d and 0.7 for a metal's p."}, "notes": ["Our DFT code projects the states on free atoms' orbitals, made orthogonal by Löwdin's method, and our own script averages over energy, so counts and shares are approximate.", "A shell's centre is the mean energy of the middle 80% of its filled states, over all its element's atoms, and its marks are the means around their 10% and 90% points. Its count includes its share of the bonds, so a formally empty shell has one too.", "What a shell has below the lowest energy that is counted, as in the 2s bands of N, O and F, is left out, so its count can be short.", "Energies are from the valence-band top, and states are counted down to −12 eV. A shell may have gaps between its marks, so its centre is a mean and needn't be a level. Weight in a distant band can pull a mark far out, and the centre too.", "The shares of the highest filled and the lowest empty state are means over any states that are degenerate with them. Those within 0.3 eV can differ, since a flatter band nearby can outweigh that state.", "The rest of the states lies in shells that aren't named, such as most elements' outer s, or in no orbital, as between the atoms. Most metals' empty p shells aren't projected on, so their neighbours' counts and shares take in part of that weight.", "These states are calculated without spin–orbit coupling, which would split I 5p.", "The remaining notes are on the crystal's structure and ground state.", "The gap in r²SCAN+rVV10 is typically 20 to 30% too narrow, by our tests."], "structure": {"cell": {"a": 10.173, "b": 8.062, "c": 7.186}, "sites": [["Ti", "4a", 0, 0.0054, 0], ["I", "8b", 0.2416, 0.3062, 0.2344], ["O", "4a", 0, 0.0752, 0.2328], ["O", "8b", 0.1369, 0.1678, 0.5429], ["O", "8b", 0.1378, 0.1701, 0.9266], ["O", "8b", 0.1695, 0.4918, 0.7356]], "relaxed_in": "r²SCAN+rVV10", "starting_structure": "a calculated one from the Materials Project"}, "values": {"filled_shells": {"Ti 3d": {"electrons_per_atom": 2.0, "centre_eV": -3.23, "lower_mark_eV": -6.2, "upper_mark_eV": -1.3}, "I 5p": {"electrons_per_atom": 2.2, "centre_eV": -5.4, "lower_mark_eV": -7.0, "upper_mark_eV": -2.1}, "O 2p": {"electrons_per_atom": 4.9, "centre_eV": -2.65, "lower_mark_eV": -6.1, "upper_mark_eV": -1.0}}, "shares_within_0.3_eV_of_the_valence_band_top_percent": {"O 2p": 77, "I 5p": 7, "Ti 3d": 2, "the rest": 14}, "shares_within_0.3_eV_of_the_conduction_band_bottom_percent": {"Ti 3d": 68, "I 5p": 16, "O 2p": 11, "the rest": 5}, "shares_of_the_highest_filled_state_percent": {"O 2p": 79, "I 5p": 8, "the rest": 13}, "shares_of_the_lowest_empty_state_percent": {"Ti 3d": 60, "I 5p": 26, "O 2p": 7, "the rest": 8}}, "ground_state": {"method": "r²SCAN+rVV10", "program": "our DFT code", "energy_above_hull_meV_per_atom": 8, "magnetic_order": "none"}, "run_times": {"this_property": ["Our DFT code, r²SCAN+rVV10 single point with density of states (20 atoms, 4×4×4 k-mesh, 648-point k-mesh for the density of states): 54 s on 16 vCPUs (AMD EPYC)."]}}